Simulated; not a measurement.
{"formula": "C12H32Cl2CuN4O8", "space_group": "P-1", "property": "Bader charges", "method": {"name": "r²SCAN+rVV10, with Bader's analysis of the density", "program": "our DFT code", "known_error": "In our tests on over 100 crystals, our DFT code's and VASP's mean charges of an element differed by 0.01 e in the median, and by about 0.3 e at most, in perchlorates, where our DFT code's match a calculation with all the electrons."}, "notes": ["Sites are numbered by element in the order of the structure's list, and are given only where an element's atoms differ by 0.05 e or more.", "A Bader charge is not an oxidation state: in a salt it's usually smaller, and in an alloy it also counts how the atoms share the space.", "Our own script averages the atoms' charges, and gives any maximum of the density on a bond between two like atoms of a non-metal or metalloid to those atoms.", "The remaining notes are on the crystal's structure and ground state.", "Without a U, the gap in r²SCAN+rVV10 of a compound with moments on an open d shell can be several times too narrow.", "r²SCAN+rVV10 can choose the wrong magnetic order, or give one to a crystal that really has none."], "caution": "The crystal's structure or ground state is in some doubt; see the notes after the results.", "values": {"mean_charges_e": {"N": -1.09, "H": 0.09, "Cu": 1.0, "C": 0.19, "O": -1.06, "Cl": 3.3}, "charges_of_unlike_sites_e": {"N1": -1.06, "N2": -1.13, "H1": 0.06, "H2": 0.44, "H3": 0.02, "H4": 0.05, "H5": 0.06, "H6": 0.07, "H7": 0.45, "H8": 0.02, "H9": 0.05, "H10": 0.03, "H11": 0.03, "H12": 0.04, "H13": 0.07, "H14": 0.02, "H15": 0.02, "H16": 0.02, "C1": 0.3, "C2": 0.29, "C3": 0.29, "C4": 0.32, "C5": -0.02, "C6": -0.01}, "mean_basin_volumes_Å3": {"N": 10.0, "H": 5.8, "Cu": 12.3, "C": 8.3, "O": 16.6, "Cl": 5.4}}, "structure": {"cell": {"a": 7.693, "b": 8.461, "c": 9.708, "alpha": 65.11, "beta": 66.81, "gamma": 64.48}, "sites": [["N", "2i", 0.0595, 0.1302, 0.7592], ["N", "2i", 0.1496, 0.7685, 0.9413], ["H", "2i", -0.0236, 0.967, 0.7005], ["H", "2i", 0.0446, 0.7102, 0.9663], ["H", "2i", 0.0585, 0.6643, 0.4282], ["H", "2i", 0.1175, 0.5972, 0.2619], ["H", "2i", 0.1729, 0.2981, 0.7826], ["H", "2i", 0.1841, 0.0312, 0.561], ["H", "2i", 0.2522, 0.671, 0.0013], ["H", "2i", 0.2525, 0.3501, 0.4856], ["H", "2i", 0.2732, 0.6977, 0.729], ["H", "2i", 0.3033, 0.8334, 0.2938], ["H", "2i", 0.3419, 0.8058, 0.1134], ["H", "2i", 0.3343, 0.0722, 0.7998], ["H", "2i", 0.3921, 0.8196, 0.7521], ["H", "2i", 0.4198, 0.6128, 0.2676], ["H", "2i", 0.4326, 0.1304, 0.5135], ["H", "2i", 0.455, 0.3027, 0.5558], ["Cu", "1a", 0, 0, 0], ["C", "2i", 0.1041, 0.7079, 0.2991], ["C", "2i", 0.1142, 0.9861, 0.6869], ["C", "2i", 0.2328, 0.1863, 0.732], ["C", "2i", 0.248, 0.809, 0.7708], ["C", "2i", 0.302, 0.7435, 0.2406], ["C", "2i", 0.3486, 0.2455, 0.5614], ["O", "2i", 0.0441, 0.3931, 0.1883], ["O", "2i", 0.2715, 0.1933, 0.0368], ["O", "2i", 0.2961, 0.131, 0.2914], ["O", "2i", 0.3827, 0.3829, 0.0843], ["Cl", "2i", 0.2489, 0.2747, 0.1501]], "relaxed_in": "r²SCAN+rVV10", "starting_structure": "a measured one from the Crystallography Open Database"}, "ground_state": {"method": "r²SCAN+rVV10", "program": "our DFT code", "energy_above_hull_meV_per_atom": 435, "magnetic_order": "ferromagnetic", "kind_of_order_is_decided_in_this_method": false}, "notes_on_the_results": {"notes": ["The basins leave out 4% of the cell, where the density is under 0.001 electrons per bohr³.", "The remaining notes are on the crystal's structure and ground state.", "Its volume ends 8% smaller than in the measured structure from which it began. The calculation leaves out thermal and zero-point expansion.", "The magnetic order is undecided, since the lowest states are too close to rank with confidence. The spins lie 7.7 Å or more apart and hardly couple, so they would be paramagnetic at all but the lowest temperatures."]}, "run_times": {"this_property": ["Our DFT code, r²SCAN+rVV10 single point with Bader charges (59 atoms, 80 k-points, spin-polarised): 81 s on 16 vCPUs (AMD EPYC)."]}}